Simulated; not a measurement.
{"series": "AlN with 3n Hf on cation sites and n cation vacancies, in a cell of 48 formula units, stress-free", "what_changes": "the number n", "about": "These values are gathered from the members' own records, and the series may have further members that aren't given here. A pair of members is compared in the methods that have both. The methods disagree on it if two put it in opposite orders, each by more than any stated margin, and it's otherwise too close to tell if one is within that margin. Signs are counted likewise. A percentage is null where the mean size is within the margin. Agreement between methods doesn't show that they're right.", "quantities": [{"quantity": "the rock salt phase's energy over the wurtzite phase's, in meV per formula unit", "methods_and_checks": ["DFT, from structures that the learned potential PET-MAD proposed. Each semilocal functional has its own relaxations, and any other method is a single point on those of r²SCAN+rVV10. Rock salt's cations are always quasi-random. The nearest checks against measurements follow, for r²SCAN+rVV10. The dopant's share past which rock salt is lower than wurtzite, against where it first appears in films: 33% off on 4 values (mark 25%). This missed our marks. It's 49% against 35 to 40% in AlScN, 37% against 58% in ZnMgO, and 19% against 30% in AlCrN."], "members": [{"member": "n = 0 (Al48N48)", "r²SCAN+rVV10": 300.9, "r²SCAN": 342.2, "PBEsol": 208.7, "LDA": 194.0, "HSE06": 290.4, "RPA@r²SCAN": 313.4}, {"member": "n = 1 (Al44Hf3N48)", "r²SCAN+rVV10": 239.8, "r²SCAN": 282.4, "PBEsol": 151.2, "LDA": 136.5, "HSE06": 233.6}, {"member": "n = 2 (Al40Hf6N48)", "r²SCAN+rVV10": 204.7, "r²SCAN": 247.2, "PBEsol": 121.6, "LDA": 107.9, "HSE06": 203.1}, {"member": "n = 3 (Al36Hf9N48)", "r²SCAN+rVV10": 150.3, "r²SCAN": 193.0, "PBEsol": 73.7, "LDA": 58.9, "HSE06": 154.6}], "agreement": {"margin": 2.0, "all methods": {"on_each_member's_sign": {"agree": 4, "disagree": 0}, "on_each_pair's_order": {"agree": 6, "disagree": 0}}, "r²SCAN against r²SCAN+rVV10": {"on_each_member's_sign": {"agree": 4, "disagree": 0}, "on_each_pair's_order": {"agree": 6, "disagree": 0}, "mean_difference": 42.3, "mean_absolute_difference_as_percent_of_the_mean_size": 18.9, "mean_absolute_difference_in_changes_between_members_as_percent_of_their_mean_size": 0.9}, "PBEsol against r²SCAN+rVV10": {"on_each_member's_sign": {"agree": 4, "disagree": 0}, "on_each_pair's_order": {"agree": 6, "disagree": 0}, "mean_difference": -85.1, "mean_absolute_difference_as_percent_of_the_mean_size": 38.0, "mean_absolute_difference_in_changes_between_members_as_percent_of_their_mean_size": 10.7}, "LDA against r²SCAN+rVV10": {"on_each_member's_sign": {"agree": 4, "disagree": 0}, "on_each_pair's_order": {"agree": 6, "disagree": 0}, "mean_difference": -99.6, "mean_absolute_difference_as_percent_of_the_mean_size": 44.5, "mean_absolute_difference_in_changes_between_members_as_percent_of_their_mean_size": 10.9}, "HSE06 against r²SCAN+rVV10": {"on_each_member's_sign": {"agree": 4, "disagree": 0}, "on_each_pair's_order": {"agree": 6, "disagree": 0}, "mean_difference": -3.5, "mean_absolute_difference_as_percent_of_the_mean_size": 2.5, "mean_absolute_difference_in_changes_between_members_as_percent_of_their_mean_size": 10.1}}}, {"quantity": "the wurtzite phase's gap, in eV", "methods_and_checks": ["DFT, from structures that the learned potential PET-MAD proposed. Each semilocal functional has its own relaxations, and any other method is a single point on those of r²SCAN+rVV10. The gap counts a defect's level. The nearest checks against measurements follow. The HSE06 gap, against AlScN, AlBN, AlYN and ZnMgO films: 12% off on 13 values (mark 10%); the changes are 39% off; 7 of 8 go the right way. This missed our marks."], "members": [{"member": "n = 0 (Al48N48)", "r²SCAN+rVV10": 4.89, "r²SCAN": 4.9, "PBEsol": 4.11, "LDA": 4.42, "HSE06": 5.63, "G₀W₀@r²SCAN": 6.42}, {"member": "n = 1 (Al44Hf3N48)", "r²SCAN+rVV10": 3.18, "r²SCAN": 3.18, "PBEsol": 2.54, "LDA": 2.69, "HSE06": 3.91}, {"member": "n = 2 (Al40Hf6N48)", "r²SCAN+rVV10": 3.17, "r²SCAN": 3.2, "PBEsol": 2.72, "LDA": 2.67, "HSE06": 4.0}, {"member": "n = 3 (Al36Hf9N48)", "r²SCAN+rVV10": 2.91, "r²SCAN": 2.94, "PBEsol": 2.49, "LDA": 2.45, "HSE06": 3.73}], "agreement": {"margin": 0.03, "all methods": {"on_each_member's_sign": {"agree": 4, "disagree": 0}, "on_each_pair's_order": {"agree": 5, "disagree": 0, "too_close_to_tell": 1}}, "r²SCAN against r²SCAN+rVV10": {"on_each_member's_sign": {"agree": 4, "disagree": 0}, "on_each_pair's_order": {"agree": 5, "disagree": 0, "too_close_to_tell": 1}, "mean_difference": 0.0175, "mean_absolute_difference_as_percent_of_the_mean_size": 0.5, "mean_absolute_difference_in_changes_between_members_as_percent_of_their_mean_size": 1.8}, "PBEsol against r²SCAN+rVV10": {"on_each_member's_sign": {"agree": 4, "disagree": 0}, "on_each_pair's_order": {"agree": 5, "disagree": 0, "too_close_to_tell": 1}, "mean_difference": -0.572, "mean_absolute_difference_as_percent_of_the_mean_size": 16.2, "mean_absolute_difference_in_changes_between_members_as_percent_of_their_mean_size": 21.3}, "LDA against r²SCAN+rVV10": {"on_each_member's_sign": {"agree": 4, "disagree": 0}, "on_each_pair's_order": {"agree": 5, "disagree": 0, "too_close_to_tell": 1}, "mean_difference": -0.48, "mean_absolute_difference_as_percent_of_the_mean_size": 13.6, "mean_absolute_difference_in_changes_between_members_as_percent_of_their_mean_size": 2.4}, "HSE06 against r²SCAN+rVV10": {"on_each_member's_sign": {"agree": 4, "disagree": 0}, "on_each_pair's_order": {"agree": 5, "disagree": 0, "too_close_to_tell": 1}, "mean_difference": 0.78, "mean_absolute_difference_as_percent_of_the_mean_size": 22.0, "mean_absolute_difference_in_changes_between_members_as_percent_of_their_mean_size": 6.4}}}, {"quantity": "the barrier to uniform reversal by the layered hexagonal structure, in meV per formula unit", "methods_and_checks": ["DFT, from structures that the learned potential PET-MAD proposed. Each semilocal functional has its own relaxations, and any other method is a single point on those of r²SCAN+rVV10. A barrier is its top over the starting state, so it leaves out the larger climb from any lower structure on the way. Barriers have no measured values. The nearest checks against measurements follow, for r²SCAN+rVV10. The steepest slope of a uniform reversal's energy against its polarisation, in stress-free cells, against alloy films' coercive fields: 4.0 times as large on 9 values (mark 50%). This missed our marks. In clamped AlScN it's 6 times. Films switch by nuclei and moving walls. That slope's relative changes, against those of coercive fields: the changes are 39% off; 12 of 14 go the right way. This met our marks."], "members": [{"member": "n = 0 (Al48N48)", "r²SCAN+rVV10": 226.2, "r²SCAN": 234.8, "PBEsol": 194.5, "LDA": 194.1, "HSE06": 223.6, "RPA@r²SCAN": 243.0}, {"member": "n = 1 (Al44Hf3N48)", "r²SCAN+rVV10": 177.8, "r²SCAN": 187.3, "PBEsol": 145.6, "LDA": 143.5, "HSE06": 175.7}, {"member": "n = 2 (Al40Hf6N48)", "r²SCAN+rVV10": 139.1, "r²SCAN": 148.2, "PBEsol": 108.6, "LDA": 106.1, "HSE06": 137.9}, {"member": "n = 3 (Al36Hf9N48)", "r²SCAN+rVV10": 97.3, "r²SCAN": 105.6, "PBEsol": 70.5, "LDA": 68.0, "HSE06": 95.9}], "agreement": {"margin": 2.0, "all methods": {"on_each_member's_sign": {"agree": 4, "disagree": 0}, "on_each_pair's_order": {"agree": 6, "disagree": 0}}, "r²SCAN against r²SCAN+rVV10": {"on_each_member's_sign": {"agree": 4, "disagree": 0}, "on_each_pair's_order": {"agree": 6, "disagree": 0}, "mean_difference": 8.88, "mean_absolute_difference_as_percent_of_the_mean_size": 5.5, "mean_absolute_difference_in_changes_between_members_as_percent_of_their_mean_size": 1.0}, "PBEsol against r²SCAN+rVV10": {"on_each_member's_sign": {"agree": 4, "disagree": 0}, "on_each_pair's_order": {"agree": 6, "disagree": 0}, "mean_difference": -30.3, "mean_absolute_difference_as_percent_of_the_mean_size": 18.9, "mean_absolute_difference_in_changes_between_members_as_percent_of_their_mean_size": 4.1}, "LDA against r²SCAN+rVV10": {"on_each_member's_sign": {"agree": 4, "disagree": 0}, "on_each_pair's_order": {"agree": 6, "disagree": 0}, "mean_difference": -32.2, "mean_absolute_difference_as_percent_of_the_mean_size": 20.1, "mean_absolute_difference_in_changes_between_members_as_percent_of_their_mean_size": 3.7}, "HSE06 against r²SCAN+rVV10": {"on_each_member's_sign": {"agree": 4, "disagree": 0}, "on_each_pair's_order": {"agree": 6, "disagree": 0}, "mean_difference": -1.82, "mean_absolute_difference_as_percent_of_the_mean_size": 1.1, "mean_absolute_difference_in_changes_between_members_as_percent_of_their_mean_size": 1.2}}}, {"quantity": "the barrier on the lowest free path found, in meV per formula unit", "methods_and_checks": ["DFT, from structures that the learned potential PET-MAD proposed. Each semilocal functional has its own relaxations, and any other method is a single point on those of r²SCAN+rVV10. A barrier is its top over the starting state, so it leaves out the larger climb from any lower structure on the way. On a free path the rows of atoms needn't reverse in step, so its barrier depends on the cell's size. The main method is r²SCAN+rVV10. The other methods have only the saddle that is highest in the main one. Barriers have no measured values. The nearest checks against measurements follow, for r²SCAN+rVV10. The steepest slope of a uniform reversal's energy against its polarisation, in stress-free cells, against alloy films' coercive fields: 4.0 times as large on 9 values (mark 50%). This missed our marks. In clamped AlScN it's 6 times. Films switch by nuclei and moving walls. That slope's relative changes, against those of coercive fields: the changes are 39% off; 12 of 14 go the right way. This met our marks."], "members": [{"member": "n = 0 (Al48N48)", "r²SCAN+rVV10": 95.0, "r²SCAN": 91.4, "PBEsol": 92.5, "LDA": 96.0, "HSE06": 92.0}, {"member": "n = 1 (Al44Hf3N48)", "r²SCAN+rVV10": 80.1, "r²SCAN": 76.8, "PBEsol": 77.9, "LDA": 81.0, "HSE06": 77.0}, {"member": "n = 2 (Al40Hf6N48)", "r²SCAN+rVV10": 69.6, "r²SCAN": 66.4, "PBEsol": 67.6, "LDA": 70.8, "HSE06": 66.6}, {"member": "n = 3 (Al36Hf9N48)", "r²SCAN+rVV10": 53.1, "r²SCAN": 49.3, "PBEsol": 52.4, "LDA": 55.6, "HSE06": 49.6}], "agreement": {"margin": 2.0, "all methods": {"on_each_member's_sign": {"agree": 4, "disagree": 0}, "on_each_pair's_order": {"agree": 6, "disagree": 0}}, "r²SCAN against r²SCAN+rVV10": {"on_each_member's_sign": {"agree": 4, "disagree": 0}, "on_each_pair's_order": {"agree": 6, "disagree": 0}, "mean_difference": -3.47, "mean_absolute_difference_as_percent_of_the_mean_size": 4.7, "mean_absolute_difference_in_changes_between_members_as_percent_of_their_mean_size": 1.5}, "PBEsol against r²SCAN+rVV10": {"on_each_member's_sign": {"agree": 4, "disagree": 0}, "on_each_pair's_order": {"agree": 6, "disagree": 0}, "mean_difference": -1.85, "mean_absolute_difference_as_percent_of_the_mean_size": 2.5, "mean_absolute_difference_in_changes_between_members_as_percent_of_their_mean_size": 4.1}, "LDA against r²SCAN+rVV10": {"on_each_member's_sign": {"agree": 4, "disagree": 0}, "on_each_pair's_order": {"agree": 6, "disagree": 0}, "mean_difference": 1.4, "mean_absolute_difference_as_percent_of_the_mean_size": 1.9, "mean_absolute_difference_in_changes_between_members_as_percent_of_their_mean_size": 3.7}, "HSE06 against r²SCAN+rVV10": {"on_each_member's_sign": {"agree": 4, "disagree": 0}, "on_each_pair's_order": {"agree": 6, "disagree": 0}, "mean_difference": -3.15, "mean_absolute_difference_as_percent_of_the_mean_size": 4.2, "mean_absolute_difference_in_changes_between_members_as_percent_of_their_mean_size": 1.2}}}, {"quantity": "the polarisation that reverses by the layered hexagonal structure, in μC/cm²", "methods_and_checks": ["DFT, from structures that the learned potential PET-MAD proposed. Each semilocal functional has its own relaxations, and any other method is a single point on those of r²SCAN+rVV10. The nearest checks against measurements follow, for r²SCAN+rVV10. The polarisation, against the remanent one of AlScN, AlBN, AlYN, AlGdN, GaScN and ZnMgO films: 7% off on 15 values (mark 10%); the changes are 37% off; 6 of 6 go the right way. This met our marks."], "members": [{"member": "n = 0 (Al48N48)", "r²SCAN+rVV10": 135.0, "r²SCAN": 134.7, "PBEsol": 133.8, "LDA": 136.0}, {"member": "n = 1 (Al44Hf3N48)", "r²SCAN+rVV10": 128.2, "r²SCAN": 128.1, "PBEsol": 127.1, "LDA": 129.0}, {"member": "n = 2 (Al40Hf6N48)", "r²SCAN+rVV10": 118.0, "r²SCAN": 118.4, "PBEsol": 116.3, "LDA": 117.5}, {"member": "n = 3 (Al36Hf9N48)", "r²SCAN+rVV10": 110.9, "r²SCAN": 111.5, "PBEsol": 108.7, "LDA": 109.7}], "agreement": {"margin": 0.3, "all methods": {"on_each_member's_sign": {"agree": 4, "disagree": 0}, "on_each_pair's_order": {"agree": 6, "disagree": 0}}, "r²SCAN against r²SCAN+rVV10": {"on_each_member's_sign": {"agree": 4, "disagree": 0}, "on_each_pair's_order": {"agree": 6, "disagree": 0}, "mean_difference": 0.15, "mean_absolute_difference_as_percent_of_the_mean_size": 0.3, "mean_absolute_difference_in_changes_between_members_as_percent_of_their_mean_size": 3.9}, "PBEsol against r²SCAN+rVV10": {"on_each_member's_sign": {"agree": 4, "disagree": 0}, "on_each_pair's_order": {"agree": 6, "disagree": 0}, "mean_difference": -1.55, "mean_absolute_difference_as_percent_of_the_mean_size": 1.3, "mean_absolute_difference_in_changes_between_members_as_percent_of_their_mean_size": 4.6}, "LDA against r²SCAN+rVV10": {"on_each_member's_sign": {"agree": 4, "disagree": 0}, "on_each_pair's_order": {"agree": 6, "disagree": 0}, "mean_difference": 0.025, "mean_absolute_difference_as_percent_of_the_mean_size": 0.7, "mean_absolute_difference_in_changes_between_members_as_percent_of_their_mean_size": 9.6}}}]}